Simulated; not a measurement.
{"step": "CHOH* → HCO* + H*", "face": "Rh(100)", "about": "Part of a network of reactions for the thermal atomic layer deposition of Rh on itself. The slab was cut from the crystal at rev-vdW-DF2's lattice (a = 3.811 Å), and is 7.6 Å thick, with its lowest 60% of atoms held. In rev-vdW-DF2 its surface energy is 14% above that of the lowest face that was tried, (111). In rev-vdW-DF2's tests of this slab with Cl, CO and an adatom, a finer k-mesh than the energies' moved an energy of adsorption by up to 0.01 eV (0.6%), a wider cell (where the site was the same) by 0.007 eV (0.4%), and more held layers by 0.02 eV (1.1%), where the percentages are of those energies' mean size.", "method": "Plane-wave PAW DFT in our DFT code. rev-vdW-DF2 made the structures and vibrations, from starts that learned potentials proposed, and r²SCAN+rVV10, optB88-vdW and RPBE are single points on those structures. optB88-vdW is close kin to rev-vdW-DF2, so their agreement shows little, and RPBE has no dispersion, so it binds large fragments too weakly. A star marks what is adsorbed. Each fragment is alone in its cell on a clean face, where a film that grows is crowded and rough. Energies are electronic, with no zero-point energy unless they say so. The slab is Rh80, with its lowest 48 atoms held, in a cell of 1.16 nm² by 22.5 Å, with a dipole correction. Its k-mesh is 2×2 shifted for structures and 3×3 for energies, which are extrapolated from a Gaussian smearing of 0.2 eV. Each energy had a search for lower electronic states. rev-vdW-DF2's also tested for a magnet, and the other methods have spin only where it found one. Wavenumbers are with the slab held still, so by the reduced mass the stretch of a bond to one of its atoms is too low, by up to about half where that atom is much the lighter. Reactants and products are each at their lowest found, and apart, from runs that aren't among those timed here. Atoms count as bonded within 1.22 times the sum of their covalent radii plus 0.1 Å, and hollows of different stacking aren't told apart.", "search": "The learned potential PET-MAD began 18 scans and 40 guesses with the bonds half made, and refined the lowest, which it also tried at 24 other places. Another learned potential climbed from 32 copies of the lowest tops. DFT tried 3 of the lowest paths, and a lower one may exist. Moves between sites and conformers are taken to be faster than the step. One calculator jumped between all these structures, which is the likely cause of any warning on its trajectory's energy.", "known_errors": ["Against 15 barriers of small molecules on Ru, Rh, Ir and NiAl, derived from measurements (three are those of functionals that match molecular beams, one of them RPBE), the mean absolute error was 0.41 eV (46% of the mean size) in rev-vdW-DF2, 0.50 (55%) in r²SCAN+rVV10, 0.35 (39%) in optB88-vdW and 0.16 (18%) in RPBE. On average rev-vdW-DF2 put the 7 from the gas 0.56 eV (77%) too low, the 5 splittings on the surface 0.29 eV (31%) too low and the 3 recombinations 0.28 eV (22%) too high. In rev-vdW-DF2, 29 differences between them of over 0.2 eV (0.87 on average) were 58% off, and 86% had the right sign. So rev-vdW-DF2 missed our pass mark (0.2 eV and 25%, with differences under 50% off and 85% right in sign). RPBE met it. Trends between faces are barely tested. No measured case had a halogen, a precursor or a large ligand, or was on Mo or a silicide.", "A random 162 steps were searched again on PET-MAD alone, about three times as hard and from another seed. In rev-vdW-DF2 its top was over 0.1 eV lower (about 14% of a typical barrier) in 24, and that much higher in 11. Only 10 of the lower ones were converged saddles that lead to the products, and those were at most 0.5 eV lower.", "As a test of the program alone, VASP made r²SCAN+rVV10 single points on the same structures for 1099 steps of smaller fragments without spin. Its barriers differed from our DFT code's by a mean 0.004 eV (0.6% of their mean size), and by at most 0.03."], "outcome": "The top is a saddle that was converged on DFT's forces, with a negative curvature along its mode. DFT relaxations from its two sides gave the structures before and after it. Those could stop at 0.05 eV/Å, so either may be a shelf and no true minimum.", "top_above_the_reactants_eV": {"rev-vdW-DF2": 0.53, "r²SCAN+rVV10": 0.58, "optB88-vdW": 0.56, "RPBE": 0.61, "range": "0.08 eV, 14% of their mean size (0.05 eV without RPBE)"}, "reaction_energy_eV": {"rev-vdW-DF2": -0.69, "r²SCAN+rVV10": -0.85, "optB88-vdW": -0.67, "RPBE": -0.46, "range": "0.39 eV, 58% of their mean size (0.18 eV without RPBE)", "signs": "agree"}, "rates": {"about": "By transition-state theory, at kT/h over the highest in free energy of the top and the two sides, with no tunnelling, diffusion or count of equivalent paths. Where two fragments meet, a constant is per site, and is to be multiplied by both coverages. The adsorbate's atoms vibrate harmonically on a rigid slab, with imaginary modes and those under 50 cm⁻¹ raised to that, which understates the entropy of what is loosely bound.", "°C": [200, 300, 400], "forward": {"rev-vdW-DF2_zero_point_change_to_the_top_eV": -0.22, "rev-vdW-DF2_prefactor_over_the_top_at_300_°C_per_s": "6.6e+12", "log10_rate_constant_per_s": {"rev-vdW-DF2": [9.4, 10.1, 10.5], "r²SCAN+rVV10": [8.9, 9.7, 10.2], "optB88-vdW": [9.1, 9.8, 10.3], "RPBE": [8.5, 9.4, 9.9], "range": [0.9, 0.7, 0.6], "range_without_RPBE": [0.5, 0.4, 0.3]}}, "backward": {"rev-vdW-DF2_zero_point_change_to_the_top_eV": -0.08, "rev-vdW-DF2_prefactor_over_the_top_at_300_°C_per_s": "2.3e+13", "log10_rate_constant_per_s": {"rev-vdW-DF2": [1.1, 3.3, 4.9], "r²SCAN+rVV10": [-1.0, 1.5, 3.4], "optB88-vdW": [1.1, 3.3, 4.8], "RPBE": [2.6, 4.6, 6.0], "range": [3.6, 3.1, 2.6], "range_without_RPBE": [2.1, 1.8, 1.5]}}}, "in_rev-vdW-DF2": {"apart": {"CHOH*": "C to 2 Rh", "HCO*": "C to 2 Rh; O to 2 Rh", "H*": "H to 2 Rh"}, "along_the_path": {"before": {"eV_against_the_top_on_the_structures_mesh": -0.52, "parting_O3–H4_Å": 0.99, "bonded": "C to 2 Rh"}, "top": {"eV_against_the_top_on_the_structures_mesh": 0.0, "parting_O3–H4_Å": 1.44, "bonded": "C to 2 Rh; H to 2 Rh"}, "after": {"eV_against_the_top_on_the_structures_mesh": -1.8, "parting_O3–H4_Å": 3.42, "bonded": "C to 2 Rh; H to 2 Rh (×2)"}}, "at_the_top": {"bonds_to_the_slab_Å": {"C1–Rh(s)": [2.09, 2.09], "H4–Rh(s)": [1.89, 1.9]}, "own_bonds_Å": {"C1–H2": 1.11, "C1–O3": 1.28}, "bader_charge_e": -0.22, "bader_charges_e": {"C1": 0.54, "H2": 0.08, "O3": -0.97, "H4": 0.13}, "work_function_eV": {"clean": 5.37, "with_it": 5.43}, "d_band_centre_of_the_bonded_atoms_when_clean_eV": -1.69, "largest_move_of_a_slab_atom_Å": 0.07, "wavenumbers_cm-1": "1114i 154 156 249 329 475 542 640 927 1140 1323 2833", "structure_Å": "C1 0.00 0.00 1.67; H2 0.00 -0.91 2.31; O3 0.00 1.11 2.31; H4 -0.01 2.12 1.29; Rh(s) -1.32 -0.21 0.06; Rh(s) 1.32 -0.21 0.06; Rh(s) -1.34 2.52 0.02; Rh(s) 1.34 2.52 0.02"}}, "notes": ["Past the top further bonds part, to give CO* + 2 H*, so the path doesn't end at the equation's products, and any backward rate follows only from detailed balance."], "run_times": ["a search for a fragment's poses with the learned potential PET-MAD (84 atoms): 288 s on 16 vCPUs (Intel Xeon).", "a search for a step's saddles with the learned potential PET-MAD (84 atoms): 1,305 s on 16 vCPUs (Intel Xeon).", "rev-vdW-DF2 search for a saddle and its ends in our DFT code, with the learned potential PET-MAD choosing the steps, 2 runs (84 atoms): 837 to 2,065 s each on 16 vCPUs (AMD EPYC, Intel Xeon).", "rev-vdW-DF2 relaxation of a slab in our DFT code (80 atoms): 67 s on 16 vCPUs (Intel Xeon).", "rev-vdW-DF2 single point on a slab in our DFT code, with a search for lower electronic states, 3 runs (80 to 84 atoms): 26 to 531 s each on 16 vCPUs (AMD EPYC).", "r²SCAN+rVV10 single point on a slab in our DFT code, with a search for lower electronic states, 2 runs (80 to 84 atoms): 176 to 309 s each on 16 vCPUs (AMD EPYC, Intel Xeon).", "optB88-vdW single point on a slab in our DFT code, with a search for lower electronic states, 2 runs (80 to 84 atoms): 82 to 98 s each on 16 vCPUs (Intel Xeon).", "RPBE single point on a slab in our DFT code, with a search for lower electronic states, 2 runs (80 to 84 atoms): 41 to 44 s each on 16 vCPUs (Intel Xeon).", "searches for saddles and their ends with a learned potential, and not DFT (84 atoms): 20 s on one shared H100.", "rev-vdW-DF2 force constants of an adsorbate by finite differences in our DFT code (84 atoms): 375 s on 16 vCPUs (AMD EPYC)."]}